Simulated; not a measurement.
{"formula": "ZrTi2Sb", "space_group": "Cmcm", "property": "magnetic ground state among collinear orders", "method": {"name": "r²SCAN", "program": "dft", "known_error": "On metals with no moment on V to Ni or in an f shell in our tests, it told rightly whether a magnet has a net moment or is an antiferromagnet in 4 of 7, gave moments to 7 of 18 that have no magnetic order, and made weak magnets' moments several times too large. Its competing phases and elements may have used any of our builds. Put on one zero, their energies agreed within 0.13 meV per atom in nine of ten, but about one magnetic run in fifty ended in another state."}, "notes": ["The moments are spins alone, and a site's is that within a sphere whose radius is about 0.4 of its atom's shortest bond.", "A label such as Ti1 counts that element's sites, in the structure's order.", "The values with spin–orbit coupling rest on a further run, with no atom moved and the spins started along c. All the others leave it out.", "r²SCAN can give a metal moments that are too large, or that the real one lacks, and can choose the wrong order."], "caution": "Some of these results are doubtful; see the notes after them.", "structure": {"cell": {"a": 3.961, "b": 20.368, "c": 3.966}, "sites": [["Zr", "4c", 0, 0.1987, 0.25], ["Ti", "4c", 0, 0.5535, 0.25], ["Ti", "4c", 0, 0.9469, 0.25], ["Sb", "4c", 0, 0.344, 0.25]], "relaxed_in": "r²SCAN", "starting_structure": "a calculated one from the Alexandria database"}, "values": {"magnetic_order": "antiferromagnetic", "kind_of_order_is_decided_in_this_method": true, "net_moment_μB_per_formula_unit": 0.0, "site_moments_μB": {"Ti1": [0.71, -0.71], "Ti2": [0.65, -0.65]}, "with_spin_orbit": {"sizes_of_spin_moments_μB": {"Ti": 0.68}}, "without_it_on_the_same_k_points": {"sizes_of_spin_moments_μB": {"Ti": 0.68}}, "list_of_orders": [{"order": "the ground state's order (spins opposed in all of the Ti2–Ti2 pairs at 2.87 Å)", "energy_meV_per_magnetic_atom": -19.4}, {"order": "parallel spins (0.1 μB on Ti)", "energy_meV_per_magnetic_atom": 0}, {"order": "no moments", "energy_meV_per_magnetic_atom": 0.4}]}, "ground_state": {"method": "r²SCAN", "program": "dft", "energy_above_hull_meV_per_atom": 0}, "notes_on_the_results": {"notes": ["By their coarse meshes of k-points, the list's energies can be several meV off.", "Spins are parallel out to 2.80 Å, and opposed in all of the Ti2–Ti2 pairs at 2.94 Å and in all of the Ti1–Ti2 pairs at 2.94 Å. The spins form alternating (010) layers, 2.2 to 8.0 Å apart.", "This is the lowest state found from ten collinear starts. The list's distances and energies, per Ti, are from rougher runs with fewer k-points, on the structure relaxed from parallel spins. With the two compared states relaxed and with the full k-points, this state lies 28 meV per Ti below parallel spins."]}}